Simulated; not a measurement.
{"formula": "Sc2V3O8", "space_group": "P-1", "property": "lattice thermal conductivity", "of": {"temperature_K": 600}, "method": {"name": "the phonons' Boltzmann equation with three-phonon, four-phonon and isotope scattering but none by spins, and wave-like tunnelling between branches, on forces from r²SCAN+U", "program": "The DFT code, phono3py 4.13 and FourPhonon 1.3, with our own scripts for the force constants", "known_error": "Our test against measurement left out runs that failed such a check."}, "notes": ["The crystal is taken as perfectly ordered, and any mixing of its elements on one kind of site, as in a solid solution, would usually lower the conductivity, and greatly if their masses differ widely.", "The forces are those of the antiferromagnetic state that was calculated, at 0 K. Heat that the spins carry is left out, and so is their scattering of phonons. That scattering would lower the lattice's part, above all where the spins are disordered. In our test at 300 K, MnF₂, MnO and MnTe, and NiO and Fe₂O₃ with a U, came out at 0.7 to 1.4 times their measured conductivities, but Cr₂O₃ at 3.4 times.", "An element's sites are numbered in the order in which the structure lists them.", "Wavevectors q are in the reciprocal axes of the conventional cell.", "The remaining notes are on the crystal's structure and ground state.", "In our tests on oxides, the gap in r²SCAN with a U missed measured ones by 0.5 eV on average, and was about as often too wide as too narrow.", "r²SCAN+U can choose the wrong magnetic order, or give one to a crystal that really has none.", "With a U, an order of the d orbitals can distort a crystal far more than it really does."], "caution": "Some of these results are doubtful; see the notes after them.", "values": {"conductivity_W_per_m_K": null}, "structure": {"cell": {"a": 4.982, "b": 5.752, "c": 6.01, "alpha": 118.34, "beta": 107.87, "gamma": 90.22}, "sites": [["Sc", "2i", 0.1648, 0.7304, 0.4632], ["V", "1a", 0, 0, 0], ["V", "2i", 0.4979, 0.7362, 0.0091], ["O", "2i", 0.0917, 0.1136, 0.7626], ["O", "2i", 0.0919, 0.6477, 0.7621], ["O", "2i", 0.4139, 0.6191, 0.2195], ["O", "2i", 0.4313, 0.1157, 0.2154]], "relaxed_in": "r²SCAN+U (U = 1 eV on V)", "starting_structure": "a calculated one from the Alexandria database"}, "ground_state": {"method": "r²SCAN+U", "program": "dft", "energy_above_hull_meV_per_atom": 9, "magnetic_order": "antiferromagnetic"}, "notes_on_the_results": {"notes": ["The conductivity isn't settled, since the fitted force constants miss the cubic forces by 26.1%, where the limit is 25%. That is a failure of the fit, which in a magnet or a metal can come of the electrons changing their state as the atoms move.", "The solution itself came to 5.71 W/(m K), as a mean over directions. That and the figures below may be far off, and count as no values. The force constants were fitted to the forces in 70 randomly displaced supercells, with Born charges found by perturbation theory with PBEsol+U, on the crystal as relaxed in that, with a U of 2.4 eV on V.", "By direction, the solution came to 5.68 W/(m K) along a, 5.63 along b and 5.97 along c, and its principal values are 5.47, 5.61 and 6.04. The lowest lies 22° from the normal to b and c.", "The heat capacity is 3.50 MJ/(m³ K). In displacements as large as classical thermal motion's, the cubic forces are 21% of the harmonic ones. The strongest bonds set that figure, which says little of a loosely held atom. Over all the modes, most of which carry little heat, the phonons' widths are on average 3.9% of their frequencies. Four-phonon collisions make 6% of the scattering of those that carry the heat.", "Half of the heat is carried by phonons below 98 cm⁻¹, and nine tenths below 267, in a spectrum that reaches 771. Half is carried by free paths of over 16 nm, in modes that hold 0.89% of the heat capacity. Half is carried by phonons that are faster than 4.1 km/s, and half by those that live longer than 3.2 ps. These medians follow whichever modes still carry the heat, so more scattering can raise them.", "By frequency, in steps of 50 cm⁻¹ from zero, the shares of the heat are 17, 33, 24, 9, 5, 3, 3 and 1%, with 4% above 400. By branch, counted from the lowest at each wavevector, the first 6 carry 24, 30, 25, 2, 2 and 2%, and the other 33 together 15%.", "These are the 8 modes with the largest shares of the heat on this mesh of 567 wavevectors, each with its number of equivalent wavevectors, its frequency, speed and lifetime, and their joint share: branch 2 at q = (1/9, 0, −1/7), ×2, 49 cm⁻¹, 4.7 km/s, 39 ps, 3.4%; branch 3 at q = (0, 0, 1/7), ×2, 86 cm⁻¹, 8.7 km/s, 10 ps, 2.9%; branch 1 at q = (1/9, 0, 0), ×2, 33 cm⁻¹, 4.1 km/s, 36 ps, 2.3%; branch 3 at q = (1/9, 0, 0), ×2, 63 cm⁻¹, 7.8 km/s, 9.7 ps, 2.2%; branch 1 at q = (0, 1/9, 0), ×2, 32 cm⁻¹, 4.4 km/s, 27 ps, 1.8%; branch 2 at q = (1/9, 0, 0), ×2, 35 cm⁻¹, 4.5 km/s, 22 ps, 1.6%; branch 3 at q = (1/9, −1/9, 0), ×2, 79 cm⁻¹, 7.8 km/s, 7.3 ps, 1.5%; branch 2 at q = (0, 1/9, 0), ×2, 35 cm⁻¹, 5.2 km/s, 15 ps, 1.4%. The modes nearest Γ also stand for the longer waves that the mesh misses, so their shares, and those of the lowest frequencies, depend on the mesh.", "It would be 6% higher without four-phonon scattering, the same with one isotope of each element, and the same by relaxation times. Tunnelling between modes gives 15% of it, or 0.84 W/(m K), which is left out of the shares of the heat above. Our own correction for the longest sound waves, which phono3py's mesh samples poorly, gives 12% of the conductivity. In grains of 100 nm, whose walls scatter every phonon, it is 4.62 W/(m K), or 81% as much. Of the heat in those grains, tunnelling aside, half is carried below 117 cm⁻¹ and nine tenths below 299, and the lowest three branches carry 74%. With the bulk crystal's tunnelling, the conductivity within such a grain is 4.46 W/(m K) along a, 4.85 along b and 4.85 along c. Tunnelling isn't calculated again for the mean values without four-phonon scattering, with one isotope of each element and in grains, but is held at 0.84 W/(m K).", "By the fitted force constants, the lowest optical mode at Γ is 196 cm⁻¹, with 71% of its kinetic energy on V (71% on V2) and 19% on Sc; and the lowest mode of the waves that double the cell, at q = (0, 0, 1/2), is 84 cm⁻¹, moving the atoms mostly along b, with 57% of its kinetic energy on V (46% on V2 and 11% on V1) and 42% on O (19% on O3 and 12% on O4).", "A separate calculation of its harmonic spectrum, by frozen waves, found no imaginary mode at its own wavevectors.", "The remaining notes are on the crystal's structure and ground state.", "The crystal's relaxation began in space group C2/m with 13 atoms in the primitive cell, and didn't keep that symmetry.", "Against the structure on which the magnetic orders were first compared, the lowest one's relaxation shifts atoms by up to 0.06 Å."]}, "run_times": {"this_property": ["Drawing of randomly displaced supercells: 4 s on 4 vCPUs (AMD EPYC).", "r²SCAN+U single point, 74 runs (spin-polarised): from 54 s (78 atoms, 2×2×2 k-mesh) to 4.7 min (130 atoms, 9 k-points) on 16 vCPUs (AMD EPYC), summing to 3.3 h.", "PBEsol+U single point, 3 runs (26 atoms, spin-polarised): from 10 s (40 k-points) to 26 s (144 k-points) on 16 vCPUs (AMD EPYC), summing to 48 s.", "PBEsol+U search for the lowest filling of the orbitals (26 atoms, 12 k-points, spin-polarised, light settings): 93 s on 4 vCPUs (AMD EPYC).", "PBEsol+U relaxation (26 atoms, 40 k-points, spin-polarised, 6 steps): 24 s on 16 vCPUs (AMD EPYC).", "PBEsol+U single point with band energies, 3 runs (26 atoms, 144 k-points, spin-polarised): from 28 s (bands at 29 k-points) to 47 s (bands at 156 k-points) on 16 vCPUs (AMD EPYC), summing to 1.9 min.", "PBEsol+U DFPT permittivity and Born charges with their ground state (26 atoms, 80 k-points, 96-point k-mesh for the field's response in a reduced basis, spin-polarised): 9.5 min on 16 vCPUs (AMD EPYC).", "phono3py and FourPhonon, phonon Boltzmann transport with three-phonon scattering and randomly sampled four-phonon processes, after a fit of force constants to given forces (13 atoms, 567 three-phonon q-points): 8.5 min on 16 vCPUs (Intel Xeon).", "Together these used 58 vCPU-hours."]}}